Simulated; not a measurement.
{"formula": "FeP4", "space_group": "P2_1/c", "property": "relaxed structure and ground state", "method": {"name": "r²SCAN", "program": "VASP 6.6.1", "in_general": "The crystal is relaxed with density functional theory in VASP, a plane-wave PAW code, using r²SCAN, a meta-GGA functional, with spin. DFT starts from a learned potential's guess (PET-MAD or PET-OMat) where that lies near the starting structure, and from the starting structure too where the guess goes far. A few collinear magnetic orders are tried wherever a moment survives, and the relaxation keeps the starting symmetry unless such an order lowers it. All this is at 0 K, for perfectly ordered crystals, without zero-point energy, spin–orbit coupling, a Hubbard U or long-range dispersion forces. VASP gives the energies, forces and stresses, and our own optimiser moves the atoms and the cell, with the stress corrected for the finite cutoff.", "caveats": ["r²SCAN puts the magnetic metals Cr, Fe and Co too low in energy beside many of their compounds, so one that has been made can seem unstable, most of all where that element is among its competing phases. In our tests, the formation energies of CoSb, Co₂P, Zr₂Co, HfCo₂, FeGe, FeSi and Cr₃Si lay about 0.1 to 0.2 eV per atom above measured ones, but those of Pt's alloys with Cr or Fe (CrPt₃, FePt, FePt₃ and Fe₃Pt) lay about as far below."]}, "notes": ["r²SCAN puts the magnetic metals Cr, Fe and Co too low in energy beside many of their compounds, so one that has been made can seem unstable, most of all where that element is among its competing phases. In our tests, the formation energies of CoSb, Co₂P, Zr₂Co, HfCo₂, FeGe, FeSi and Cr₃Si lay about 0.1 to 0.2 eV per atom above measured ones, but those of Pt's alloys with Cr or Fe (CrPt₃, FePt, FePt₃ and Fe₃Pt) lay about as far below."], "structure": {"cell": {"a": 4.613, "b": 13.634, "c": 6.994, "beta": 101.55}, "sites": [["Fe", "2a", 0, 0, 0], ["Fe", "4e", 0.1425, 0.1695, 0.3812], ["P", "4e", 0.0727, 0.7249, 0.8643], ["P", "4e", 0.1961, 0.5535, 0.2505], ["P", "4e", 0.2636, 0.613, 0.6952], ["P", "4e", 0.3456, 0.1072, 0.1466], ["P", "4e", 0.3687, 0.056, 0.5706], ["P", "4e", 0.4927, 0.2194, 0.9687]], "relaxed_in": "r²SCAN", "starting_structure": "a calculated one from the Materials Project", "before_relaxation": {"space_group": "P2_1/c", "cell": {"a": 4.608, "b": 13.618, "c": 6.985, "beta": 101.53}, "sites": [["Fe", "2a", 0, 0, 0], ["Fe", "4e", 0.1422, 0.1695, 0.3813], ["P", "4e", 0.0733, 0.7249, 0.8643], ["P", "4e", 0.1967, 0.5535, 0.2505], ["P", "4e", 0.264, 0.613, 0.6954], ["P", "4e", 0.3458, 0.1073, 0.1465], ["P", "4e", 0.3687, 0.0559, 0.5707], ["P", "4e", 0.4926, 0.2193, 0.9687]]}}, "values": {"volume_Å3_per_atom": 14.37, "density_g_per_cm3": 4.16, "formation_energy_eV_per_atom": -0.343, "cohesive_energy_eV_per_atom": 3.99, "band_gap_eV": 1.23, "least_direct_gap_eV": 1.26, "magnetic_order": "none"}, "notes_on_the_results": {"notes": ["Relaxed FeP₄: space group P2_1/c, 30 atoms in the primitive cell, 14.37 Å³ per atom, 4.16 g/cm³", "Neighbours: Fe1 and Fe2 have 6 P at 2.16 to 2.33 Å [FeP₆ octahedron, angles 78 to 102°]. P1, P2 and P4 have 2 P at 2.16 to 2.24 Å and 2 Fe at 2.22 to 2.33 Å. P3, P5 and P6 have 3 P at 2.16 to 2.29 Å and 1 Fe at 2.16 to 2.25 Å. The shortest Fe–Fe distance is 3.49 Å.", "Formation energy: −0.343 eV per atom, from ferromagnetic bcc Fe (space group Im-3m) and black P (space group Cmce; measured enthalpies usually start from red P or else from white P, which lies higher).", "Magnetism: no moments survive from a start with parallel spins.", "Band gap (r²SCAN): 1.23 eV, indirect, from a point near k = (0.18, 0, −0.43) to a point near k = (0.22, 0, −0.28). At their nearest, the two edges' k-points lie 0.16 Å⁻¹ apart. The least direct gap is 1.26 eV, at a point near k = (0.22, 0, −0.32). Here k is in the reciprocal axes of the conventional cell."]}, "run_times": {"this_calculation": ["The learned potential PET-OMat, first guess at the structure, which DFT may not use (30 atoms): 12 s on 4 vCPUs (AMD EPYC).", "VASP, r²SCAN single point (30 atoms, 12 k-points, spin-polarised, light settings): 11 min on 4 vCPUs (Intel Xeon).", "VASP, r²SCAN single point (30 atoms, 56 k-points): 11 min on 16 vCPUs (AMD EPYC).", "The learned potential PET-OMat, finite-difference Hessian to precondition DFT's relaxation (30 atoms): 15 s on 4 vCPUs (Intel Xeon).", "VASP, r²SCAN relaxation (30 atoms, 12 k-points, 14 steps): 55 min on 16 vCPUs (AMD EPYC).", "VASP, r²SCAN single point with band energies (30 atoms, 20 k-points, bands at 98 k-points): 29 min on 16 vCPUs (AMD EPYC).", "Together these used 26 vCPU-hours."]}}